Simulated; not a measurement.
{"fragment": "CH3Br", "formula": "CH3Br", "face": "TaSi₂(10-12)", "about": "Part of a network of reactions for the thermal atomic layer deposition of TaSi2 on itself. The slab was cut from the crystal at rev-vdW-DF2's lattice (a = 4.800, c = 6.586 Å), and is 7.6 Å thick, with its lowest 52% of atoms held and Si outermost. In rev-vdW-DF2 it had the lowest surface energy of 24 endings of 6 low-index faces that aren't polar, each in its smallest cell, at chemical potentials midway between those of the film's equilibria with its two neighbouring solids. In rev-vdW-DF2's tests of this slab with Cl, CO and an adatom, a finer k-mesh than the energies' moved an energy of adsorption by up to 0.009 eV (0.6%), a wider cell (where the site was the same) by 0.01 eV (0.7%), and more held layers by 0.06 eV (3.8%), where the percentages are of those energies' mean size.", "method": "Plane-wave PAW DFT. rev-vdW-DF2 made the structures and vibrations, from starts that learned potentials proposed, and r²SCAN+rVV10, optB88-vdW and RPBE are single points on those structures. optB88-vdW is close kin to rev-vdW-DF2, so their agreement shows little, and RPBE has no dispersion, so it binds large fragments too weakly. A star marks what is adsorbed. Each fragment is alone in its cell on a clean face, where a film that grows is crowded and rough. Energies are electronic, with no zero-point energy unless they say so. The slab is Ta27Si60, with its lowest 45 atoms held, in a cell of 1.53 nm² by 25 Å, with a dipole correction. Its k-mesh is 2×2 shifted for structures and 3×3 shifted for energies, which are extrapolated from a Gaussian smearing of 0.2 eV. Each energy had a search for lower electronic states. rev-vdW-DF2's also tested for a magnet, and the other methods have spin only where it found one. Free molecules and solids were relaxed in rev-vdW-DF2 too, in cells and meshes of their own, and each method has one cutoff for them and the slab. Atoms count as bonded within 1.22 times the sum of their covalent radii plus 0.1 Å, and hollows of different stacking aren't told apart. Wavenumbers are with the slab held still, so by the reduced mass the stretch of a bond to one of its atoms is too low, by up to about half where that atom is much the lighter.", "search": "The learned potential PET-MAD relaxed 40 starts, which were made by docking it at random sites. It then tried 16 changes to the lowest. Another learned potential relaxed 96 more starts. DFT relaxed 5 of the proposed structures.", "known_errors": ["Against 9 binding energies of H, O and small molecules on Ru, Rh and Ir, derived from measurements, the mean absolute error was 0.33 eV (29% of the mean size) in rev-vdW-DF2, 0.49 (43%) in r²SCAN+rVV10, 0.33 (29%) in optB88-vdW and 0.29 (25%) in RPBE. In rev-vdW-DF2, all of them were too strong. RPBE's error is mostly that of NH₃ and two alkanes, which it binds too weakly or not at all. In rev-vdW-DF2, 7 differences between them of over 0.2 eV (0.61 on average) were 25% off, and 100% had the right sign. So rev-vdW-DF2 missed our pass mark (0.2 eV and 25%, with differences under 50% off and 85% right in sign). Trends between faces are barely tested. No measured case had a halogen, a precursor or a large ligand, or was on Mo or a compound.", "A random 75 early fragments were searched again, about three times as hard and from another seed. In rev-vdW-DF2 that found a state over 0.1 eV lower (3% of a mean formation energy) in 6 of them, by at most 0.8 eV. The larger ones among them had had about 50 to 65 starts on PET-MAD, where later ones have 112."], "adsorption_energy_eV": {"reaction": "CH3Br(g) → CH3Br*", "rev-vdW-DF2": -0.44, "r²SCAN+rVV10": -0.48, "optB88-vdW": -0.46, "RPBE": 0.13, "range": "0.61 eV, 162% of their mean size (0.04 eV without RPBE)", "signs": "differ, but only by RPBE's"}, "formation_energy_eV": {"reaction": "CH4(g) + HBr(g) → CH3Br* + H2(g)", "rev-vdW-DF2": 0.32, "r²SCAN+rVV10": 0.36, "optB88-vdW": 0.27, "RPBE": 0.97, "range": "0.70 eV, 146% of their mean size (0.09 eV without RPBE)", "signs": "agree"}, "desorption": {"about": "Whole, by detailed balance with an ideal gas, assuming that every collision sticks with no barrier, on 15 sites a nm². It may react sooner. The adsorbate's atoms vibrate harmonically on a rigid slab, with imaginary modes and those under 50 cm⁻¹ raised to that, which understates the entropy of what is loosely bound.", "°C": [200, 300, 400], "rev-vdW-DF2_zero_point_change_on_adsorbing_eV": 0.02, "free_energy_of_adsorption_at_10_Pa_eV": {"rev-vdW-DF2": [0.68, 0.89, 1.11], "r²SCAN+rVV10": [0.63, 0.85, 1.07], "optB88-vdW": [0.66, 0.88, 1.09]}, "log10_rate_constant_per_s": {"rev-vdW-DF2": [11.1, 11.7, 12.2], "r²SCAN+rVV10": [10.7, 11.4, 11.8], "optB88-vdW": [10.9, 11.6, 12.0], "range": [0.4, 0.3, 0.4]}, "unbound_at_this_structure_or_too_weakly_bound_for_a_rate_in": ["RPBE"]}, "in_rev-vdW-DF2": {"bonded": "Br to 1 Ta", "bonds_to_the_slab_Å": {"Br5–Ta(s)": [2.88]}, "own_bonds_Å": {"C1–H2": 1.09, "C1–H3": 1.09, "C1–H4": 1.09, "C1–Br5": 1.99}, "bader_charge_e": -0.0, "bader_charges_e": {"C1": -0.04, "H2": 0.06, "H3": 0.06, "H4": 0.06, "Br5": -0.15}, "work_function_eV": {"clean": 4.94, "with_it": 4.42}, "d_band_centre_of_the_bonded_atoms_when_clean_eV": 0.62, "largest_move_of_a_slab_atom_Å": 0.1, "wavenumbers_cm-1": "43 48 76 85 114 137 518 913 918 1248 1398 1407 2974 3086 3104", "poses_and_their_eV_above_it_on_the_structures_mesh": [["Br to 1 Ta", 0.0], ["Br to 1 Ta", 0.07], ["no bond to the slab", 0.1]], "structure_Å": "C1 0.00 0.00 2.89; H2 0.12 0.00 3.98; H3 -0.95 -0.44 2.58; H4 0.17 0.98 2.45; Br5 1.42 -1.19 2.18; Ta(s) 1.19 -1.31 -0.69"}, "run_times": ["a search for a fragment's poses with the learned potential PET-MAD (92 atoms): 132 s on 16 vCPUs (AMD EPYC).", "relaxations with a learned potential, and not DFT (92 atoms): 15 s on one shared H100.", "rev-vdW-DF2 relaxation of a slab, 6 runs (87 to 92 atoms): 36 to 633 s each on 16 vCPUs (AMD EPYC, Intel Xeon).", "rev-vdW-DF2 single point on a slab, with a search for lower electronic states, 3 runs (87 to 92 atoms): 24 to 996 s each on 16 vCPUs (AMD EPYC, Intel Xeon).", "r²SCAN+rVV10 single point on a slab, with a search for lower electronic states, 2 runs (87 to 92 atoms): 135 to 215 s each on 16 vCPUs (AMD EPYC).", "optB88-vdW single point on a slab, with a search for lower electronic states, 2 runs (87 to 92 atoms): 43 to 73 s each on 16 vCPUs (AMD EPYC).", "RPBE single point on a slab, with a search for lower electronic states, 2 runs (87 to 92 atoms): 48 to 170 s each on 16 vCPUs (AMD EPYC, Intel Xeon).", "rev-vdW-DF2 force constants of an adsorbate by finite differences in the DFT code (92 atoms): 1,377 s on 16 vCPUs (Intel Xeon)."]}